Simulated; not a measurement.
{"property": "hyperfine couplings of a paramagnetic defect, as ESR and ENDOR would see them", "host": "rock-salt MgO", "formula": "MgO", "defect": "Sn on a site of Mg", "symbol": "Sn_Mg", "charge": 1, "spin_S": "1/2", "method": "Every coupling is calculated by DFT, and not measured, in the plane-wave PAW program VASP 6.6.1 (a patched build), with the tensors as in Szász, Hornos, Marsman and Gali (Phys. Rev. B 88, 075202). Each is under its method's name: the screened hybrid HSE06; DD-PBE0, an unscreened hybrid with a share of 1/ε∞ = 0.333 of exact exchange (with ε∞ from r²SCAN in our DFT code); the meta-GGA r²SCAN; or the GGA PBEsol. With less exact exchange a trapped carrier tends to spread further. The cell has 160 sites, on r²SCAN's lattice from our DFT code, with the Γ point alone, a cutoff of 405 eV and the PAW files Mg_pv, O and Sn_d_GW. The starting structure and the spin came from an earlier search over sites, shapes and spins, in r²SCAN and HSE06 in our DFT code. HSE06 relaxed it at that spin, aiming at forces under 0.05 eV/Å. Each method was then made self-consistent at that one structure and spin, from HSE06's orbitals. The contact term includes VASP's perturbative term for the core's polarisation at O, which VASP finds with a GGA's potential in every method. It leaves out the frozen core's polarisation at Mg and Sn. The calculation is scalar-relativistic, with no spin–orbit coupling, and so has no g shift and no orbital term. It has no vibrations either. Nuclear spins, moments and abundances are from EasySpin's table, after Stone (IAEA INDC(NDS)-0658 and 0650).", "lab_check": "For nuclei other than transition-metal guests' own, the method passed its check against 73 measured couplings of 45 centres: HSE06's median error in a coupling's size was 7%, with 65 within 30%. DD-PBE0's was 7%, r²SCAN's 10% and PBEsol's 19%. HSE06's median error in 16 measured quadrupole couplings' sizes was 8%, and 58 of 71 centres had the point group of their source's model. Signs weren't checked, and many of the measured values were read from abstracts or from others' tables. Another 8 measured centres have no finished calculation.", "known_error": "In tests in HSE06 on a few centres, the largest coupling of the atom with the most spin changed by up to 7% in a cell twice as large (5 centres, in SiC, AlN, Si₃N₄ and HfO₂), by up to 3% with a higher cutoff and finer grids (9 centres), and by under 1% when relaxed further (10). In the first two of those tests, weaker couplings changed by up to 11% and 6%. All of those were at the Γ point. For five more centres in smaller cells of InGaZnO₄, In₂O₃ and ZnO, three of them at a mean-value point, the higher cutoff and finer grids changed none by over 4%. In narrower gaps the spin reaches further, and the errors are larger: for Se⁺ in Si, in PBEsol, 512 sites on a mesh changed the nearest Si's coupling by about 20%, and a weaker one by over a factor of two. Each PAW file was tested on a few small radicals or free ions, against all-electron X2C in PySCF in the same functional, with the coupling's operator by our own code. Each isotope below has VASP's error in a for the worst test with s-like spin, and for the worst with pure p or d spin, whose a comes from polarisation alone, where there was such a test. Those errors are percentages of the all-electron HSE06 value, and a positive one lies on the side away from zero. With p or d spin, much of r²SCAN's and PBEsol's difference from HSE06 in a is this error in the core's treatment, so b and the atoms' spins compare the functionals more fairly. The field gradients weren't tested in that way. Quadrupole couplings of B, Zn, Ga, Ge and In may be somewhat off. Searching 47 defects again, with three times the random moves, found a state that was over 0.1 eV lower at 5 of their 154 stable charges (3%), all in oxides.", "definitions": "Couplings are for H = S·A·I, with the state's whole spin S, and include the sign of the isotope's magnetic moment. The isotropic part a is the contact term. The axial part b is half of the dipolar principal value of largest size, so an axial tensor has a + 2b along its axis and a − b across it. At g = 2, 28.0 MHz splits a line by 1 mT. Vzz is the electric field gradient's principal value of largest size, and η is |Vxx − Vyy|/|Vzz|. In the methods other than HSE06, b and Vzz are from the principal values whose axes lie nearest to HSE06's. An atom's spin is the net spin, in electrons, of all the space that is nearer to it than to any other atom, so a vacancy's is shared among its neighbours. The parts by angular momentum are those within its PAW sphere, which misses much of a diffuse orbital and can take in some of a neighbour's. Places are in Å from the defect's middle. They and the axes are in the Cartesian frame of the primitive cell below. A small v is a vacancy.", "notes": ["In the search this charge was never the lowest, at any Fermi level in the gap, so it would be seen only out of equilibrium, as after light or irradiation."], "structure_in_HSE06": {"in_words": "One Sn lies on a 6-fold site of Mg, with 6 O at 2.18 Å.", "atoms_as_element_x_y_z_spin": ["Sn 0.00 0.00 0.00 0.33", "O 0.00 0.00 -2.18 0.09", "O 0.00 2.18 0.00 0.09", "O 2.18 0.00 0.00 0.09", "O -2.18 0.00 0.00 0.09", "O 0.00 0.00 2.18 0.09", "O 0.00 -2.18 0.00 0.09"]}, "spin_on_all_atoms_by_element": {"HSE06": {"Mg": 0.07, "O": 0.6, "Sn": 0.33}, "DD-PBE0": {"Mg": 0.06, "O": 0.6, "Sn": 0.34}, "r²SCAN": {"Mg": 0.07, "O": 0.6, "Sn": 0.33}, "PBEsol": {"Mg": 0.1, "O": 0.61, "Sn": 0.29}}, "isotopes": {"¹¹⁹Sn": {"I": "1/2", "γ/2π_MHz/T": -15.966, "natural_abundance_percent": 8.59, "tests_on_radicals": {"with s-like spin": {"all_electron_a_in_HSE06_MHz": -4108, "VASP's_error_percent": {"HSE06": -2, "r²SCAN": -3, "PBEsol": 4}}, "with pure p spin": {"all_electron_a_in_HSE06_MHz": -1134, "VASP's_error_percent": {"HSE06": -9, "r²SCAN": -22, "PBEsol": 8}}, "VASP's_error_in_b_in_HSE06_percent": 0}}, "¹⁷O": {"I": "5/2", "γ/2π_MHz/T": -5.774, "Q_barn": -0.0256, "natural_abundance_percent": 0.038, "tests_on_radicals": {"with s-like spin": {"all_electron_a_in_HSE06_MHz": -275, "VASP's_error_percent": {"HSE06": 3, "r²SCAN": 15, "PBEsol": 6}}, "with pure p spin": {"all_electron_a_in_HSE06_MHz": -58.8, "VASP's_error_percent": {"HSE06": 5, "r²SCAN": 69, "PBEsol": 19}}, "VASP's_error_in_b_in_HSE06_percent": 2}}, "²⁵Mg": {"I": "5/2", "γ/2π_MHz/T": -2.608, "Q_barn": 0.199, "natural_abundance_percent": 10.0, "tests_on_radicals": {"with s-like spin": {"all_electron_a_in_HSE06_MHz": -177, "VASP's_error_percent": {"HSE06": 0, "r²SCAN": -6, "PBEsol": 0}}, "VASP's_error_in_b_in_HSE06_percent": 1}}}, "about_the_shells": "No symmetry was imposed on the runs. The approximate point group has those of the crystal's operations that keep the nearby atoms within 0.07 Å (0.2 Å in a flexible network, if its bonds match), and the main spins and their couplings within 15%, in HSE06 or on a mesh if one was run. Spins and tensors are averaged over it, since the supercell and its k-point often have less symmetry than the defect. Where they split like nuclei by more than that, the group found is too low. A shell is the nuclei of one element that lie about as far from the defect's middle and whose principal values match within about 5% of the largest, by symmetry or by chance. Its values are their mean, and its place, neighbours and axis are those of one of them. Only the defect's own atoms, those with the most spin and the most strongly coupled are given, and none that lies nearly as close to the defect's image in the next cell. The values are for one frozen structure, whose spin can be gathered on fewer atoms than ESR finds. A real centre that hops or tunnels between like distortions shows their average, and one on another of the host's sites may differ.", "approximate_point_group": "Oh", "shells": [{"nucleus": "¹¹⁹Sn", "count": 1, "role": "the defect's own and the one with the most spin in HSE06", "place_Å": "0.00 0.00 0.00", "neighbours": "6 O at 2.18 Å", "spin_on_each_atom": {"HSE06": 0.332, "DD-PBE0": 0.34, "r²SCAN": 0.326, "PBEsol": 0.288}, "spin_in_its_sphere_in_HSE06": {"s": 0.502, "p": -0.01, "d": -0.007}, "isotropic_a_MHz": {"HSE06": -24734, "DD-PBE0": -25553, "r²SCAN": -26083, "PBEsol": -21437}, "axial_b_MHz": {"HSE06": 0.0, "DD-PBE0": 0.0, "r²SCAN": 0.0, "PBEsol": 0.0}, "principal_values_in_HSE06_MHz": [-24734, -24734, -24734]}, {"nucleus": "¹⁷O", "count": 6, "place_Å": "2.18 0.00 0.00", "from_the_nearest_atom_with_the_most_spin_Å": 2.18, "neighbours": "5 Mg at 2.07 to 2.16 Å and 1 Sn at 2.18 Å", "spin_on_each_atom": {"HSE06": 0.092, "DD-PBE0": 0.093, "r²SCAN": 0.091, "PBEsol": 0.089}, "spin_in_its_sphere_in_HSE06": {"s": 0.013, "p": 0.067}, "isotropic_a_MHz": {"HSE06": -118, "DD-PBE0": -122, "r²SCAN": -120, "PBEsol": -107}, "core's_part_of_a_in_HSE06_MHz": 9.73, "axial_b_MHz": {"HSE06": -14.3, "DD-PBE0": -14.7, "r²SCAN": -13.9, "PBEsol": -12.8}, "principal_values_in_HSE06_MHz": [-147, -104, -104], "axis_of_b_in_HSE06": "1.00 0.00 0.00", "quadrupole_coupling_eQVzz/h_MHz": {"HSE06": -1.63, "DD-PBE0": -1.58, "r²SCAN": -1.66, "PBEsol": -1.77}, "η_in_HSE06": 0.0}, {"nucleus": "²⁵Mg", "count": 6, "place_Å": "4.25 0.00 0.00", "from_the_nearest_atom_with_the_most_spin_Å": 4.25, "neighbours": "6 O at 2.06 to 2.11 Å", "spin_on_each_atom": {"HSE06": 0.009, "DD-PBE0": 0.008, "r²SCAN": 0.009, "PBEsol": 0.009}, "spin_in_its_sphere_in_HSE06": {"s": 0.002, "p": 0.002, "d": 0.001}, "isotropic_a_MHz": {"HSE06": -5.44, "DD-PBE0": -5.08, "r²SCAN": -5.64, "PBEsol": -6.73}, "axial_b_MHz": {"HSE06": -0.35, "DD-PBE0": -0.35, "r²SCAN": -0.37, "PBEsol": -0.32}, "principal_values_in_HSE06_MHz": [-6.14, -5.1, -5.1], "axis_of_b_in_HSE06": "1.00 0.00 0.00", "quadrupole_coupling_eQVzz/h_MHz": {"HSE06": -1.36, "DD-PBE0": -1.4, "r²SCAN": -1.35, "PBEsol": -1.02}, "η_in_HSE06": 0.0}, {"nucleus": "²⁵Mg", "count": 12, "place_Å": "-4.22 -4.21 0.00", "from_the_nearest_atom_with_the_most_spin_Å": 5.96, "neighbours": "6 O at 2.09 to 2.11 Å", "spin_on_each_atom": {"HSE06": 0.001, "DD-PBE0": 0.001, "r²SCAN": 0.001, "PBEsol": 0.001}, "isotropic_a_MHz": {"HSE06": -0.59, "DD-PBE0": -0.48, "r²SCAN": -0.68, "PBEsol": -1.12}, "axial_b_MHz": {"HSE06": -0.02, "DD-PBE0": -0.02, "r²SCAN": -0.02, "PBEsol": -0.02}, "principal_values_in_HSE06_MHz": [-0.63, -0.57, -0.56], "quadrupole_coupling_eQVzz/h_MHz": {"HSE06": 0.18, "DD-PBE0": 0.19, "r²SCAN": 0.19, "PBEsol": 0.18}}], "agreement_between_methods": {"about": "Each is against HSE06. The overlap is 1 − Σ|s − s′|/Σ(|s| + |s′|) over all atoms, and is 1 where their spins are the same. The counts and the mean are over the shells above that have a principal value of 5 MHz or more in HSE06, and the mean is of the changes' sizes, in the principal value whose axis lies nearest to that of HSE06's largest.", "DD-PBE0": {"overlap_of_the_atoms'_spins": 0.99, "shells_with_the_same_sign_of_a": "3 of 3", "same_strongest_shell": true, "mean_change_in_the_largest_principal_value_percent": 4}, "r²SCAN": {"overlap_of_the_atoms'_spins": 0.99, "shells_with_the_same_sign_of_a": "3 of 3", "same_strongest_shell": true, "mean_change_in_the_largest_principal_value_percent": 3}, "PBEsol": {"overlap_of_the_atoms'_spins": 0.94, "shells_with_the_same_sign_of_a": "3 of 3", "same_strongest_shell": true, "mean_change_in_the_largest_principal_value_percent": 14}}, "host_crystal": {"space_group": "Fm-3m", "primitive_cell_Å": ["2.1019 -2.1019 0.0000", "-2.1019 0.0000 -2.1019", "2.1019 2.1019 0.0000"], "supercell_matrix": [[1, 4, 5], [-1, -2, 3], [3, -2, -1]], "nearest_image_Å": 12.6}, "run_times": ["a rough start in PBEsol or PBEsol+U, an HSE06 relaxation, and the couplings in HSE06 and then in the three other methods, in VASP (160 atoms): 10,942 s on 16 vCPUs (Intel Xeon)."]}